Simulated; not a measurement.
{"formula": "KNaZrSe3", "space_group": "C2/c", "property": "relaxed structure and formation energy", "method": {"name": "r²SCAN+rVV10", "program": "dft"}, "notes": ["A learned potential took the relaxation's first steps, and DFT finished it. No distortion of lower symmetry was looked for, except any that an order of spins or orbitals brings, so the crystal may be unstable against one.", "The hull is built from a list of measured and predicted phases of these elements, in the same method. Most of those were relaxed by a learned potential and then loosely by DFT, which in a few left the potential's cell as it was.", "In our tests the cohesive energies of 22 transition metals missed by 0.4 eV per atom on average, and a compound carries its elements' errors in proportion.", "A label such as Se1 counts that element's sites, in the structure's order.", "The formation energy is relative to bcc K, bcc Na, ω-Zr (lower in r²SCAN+rVV10 than its usual form) and trigonal Se.", "Our list of phases has no other structure of this formula, so none was compared.", "The gap in r²SCAN+rVV10 is typically 20 to 30% too narrow, by our tests."], "structure": {"cell": {"a": 7.192, "b": 14.311, "c": 7.015, "beta": 104}, "sites": [["K", "4e", 0, 0.2512, 0.25], ["Na", "4e", 0, 0.5772, 0.25], ["Zr", "4e", 0, 0.9459, 0.25], ["Se", "4e", 0, 0.7717, 0.25], ["Se", "8f", 0.2373, 0.0487, 0.5033]], "relaxed_in": "r²SCAN+rVV10", "before_relaxation": {"source": "a calculated one from the Alexandria database", "space_group": "C2/c", "cell": {"a": 7.382, "b": 14.505, "c": 7.101, "beta": 102.68}, "sites": [["K", "4e", 0, 0.2484, 0.25], ["Na", "4e", 0, 0.5769, 0.25], ["Zr", "4e", 0, 0.9461, 0.25], ["Se", "4e", 0, 0.7731, 0.25], ["Se", "8f", 0.2347, 0.0448, 0.502]]}}, "values": {"formation_energy_eV_per_atom": -1.508, "energy_above_hull_meV_per_atom": 59, "cohesive_energy_eV_per_atom": 4.2, "band_gap_eV": 1.71, "gap_is_direct": false, "least_direct_gap_eV": 1.92, "density_g_per_cm3": 3.7, "volume_Å3_per_atom": 29.19, "magnetic_order": "none", "dimensions_of_bonding": 3, "is_polar": false, "nearest_neighbours_Å": {"Zr–Se": 2.49, "Na–Se": 2.78, "K–Se": 3.52}, "neighbours": {"K": "8 Se (2 at 3.52, 4 at 3.61 and 2 at 3.63 Å) [KSe₈ cube]", "Na": "5 Se (1 at 2.78, 2 at 2.87 and 2 at 2.92 Å) [NaSe₅ trigonal bipyramid]", "Zr": "5 Se (1 at 2.49, 2 at 2.60 and 2 at 2.71 Å) [ZrSe₅ trigonal bipyramid]", "Se1": "1 Zr at 2.49 Å, 1 Na at 2.78 Å and 4 K (2 at 3.52 and 2 at 3.61 Å)", "Se2": "2 Zr at 2.60 and 2.71 Å, 2 Na at 2.87 and 2.92 Å and 2 K at 3.61 and 3.63 Å"}, "shortest_distances_of_other_pairs_Å": {"Zr–Zr": 3.83}, "lowest_mixture_of_other_formulas": [{"formula": "K2ZrSe3", "space_group": "C2/m", "share_of_atoms": 0.5, "formation_energy_eV_per_atom": -1.59, "structure_is_by_analogy": true}, {"formula": "Na2ZrSe3", "space_group": "C2/m", "share_of_atoms": 0.5, "formation_energy_eV_per_atom": -1.544, "structure_is_from": "the Materials Project"}], "energy_above_that_mixture_meV_per_atom": 59}, "notes_on_the_results": {"notes": ["Through its 5 Se, Na shares edges with 2 Na and 2 Zr, and corners with 5 Zr. Through its 5 Se, Zr shares edges with 2 Na and 2 Zr, and corners with 5 Na. That count leaves out K.", "No moments survive from a start with parallel spins.", "The band gap is indirect, from Γ to a point near k = (0.2, 1, 0.29). The least direct gap lies at Γ. Here k is in the reciprocal axes of the conventional cell."], "on_the_method": {"known_error": "On compounds with a large volume per atom in our tests, it missed measured formation enthalpies by 0.06 eV per atom and volumes by 1.7% on average. Its competing phases and elements may have used any of our builds. Put on one zero, their energies agreed within 0.13 meV per atom in nine of ten, but about one magnetic run in fifty ended in another state."}}, "run_times": {"relaxation_and_ground_state": ["The learned potential PET-MAD, first guess at the structure, which DFT may not use (12 atoms): 15 s on 4 vCPUs (AMD EPYC).", "r²SCAN+rVV10 single point (12 atoms, 30 k-points, spin-polarised): 24 s on 4 vCPUs (Intel Xeon).", "r²SCAN+rVV10 single point (12 atoms, 135 k-points): 18 s on 16 vCPUs (Intel Xeon).", "r²SCAN+rVV10 relaxation (12 atoms, 30 k-points, 7 steps): 14 s on 16 vCPUs (Intel Xeon).", "r²SCAN+rVV10 single point with band energies (12 atoms, 30 k-points, bands at 85 k-points): 12 s on 16 vCPUs (Intel Xeon).", "r²SCAN+rVV10 single point with band energies, 2 runs (12 atoms, 30 k-points): 16 s (bands at 16 k-points) and 21 s (bands at 15 k-points) on 4 vCPUs (Intel Xeon).", "Together these used 17 vCPU-minutes."]}}